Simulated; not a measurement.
{"formula": "C22H26Cl2N6Pd", "space_group": "P-1", "property": "orbital make-up of the electronic states", "method": {"name": "r²SCAN+rVV10, with Löwdin's projections of the states", "program": "our DFT code", "known_error": "In our tests on 61 crystals, our DFT code and VASP agreed within 0.05 eV on a centre and 1 point on a share nine times in ten, but another choice of orbitals often changes a share by 10 to 60% of itself, and typically moves a centre by 0.1 eV, or by 0.3 for an early metal's d and 0.7 for a metal's p."}, "notes": ["Our DFT code projects the states on free atoms' orbitals, made orthogonal by Löwdin's method, and our own script averages over energy, so counts and shares are approximate.", "A shell's centre is the mean energy of the middle 80% of its filled states, over all its element's atoms, and its marks are the means around their 10% and 90% points. Its count includes its share of the bonds, so a formally empty shell has one too.", "Energies are from the valence-band top, and states are counted down to −12 eV. A shell may have gaps between its marks, so its centre is a mean and needn't be a level. Weight in a distant band can pull a mark far out, and the centre too.", "The shares of the highest filled and the lowest empty state are means over any states that are degenerate with them. Those within 0.3 eV can differ, since a flatter band nearby can outweigh that state.", "The rest of the states lies in shells that aren't named, such as most elements' outer s, or in no orbital, as between the atoms. Most metals' empty p shells aren't projected on, so their neighbours' counts and shares take in part of that weight.", "The remaining notes are on the crystal's structure and ground state.", "In a crystal of molecules, the gap in r²SCAN+rVV10 was typically 35 to 45% narrower than by G₀W₀ in our tests."], "caution": "Some of these results are doubtful; see the notes after them.", "values": {"filled_shells": {"N 2p": {"electrons_per_atom": 2.7, "centre_eV": -5.76, "lower_mark_eV": -10.2, "upper_mark_eV": -2.0}, "H 1s": {"electrons_per_atom": 0.7, "centre_eV": -5.78, "lower_mark_eV": -10.0, "upper_mark_eV": -3.4}, "Pd 4d": {"electrons_per_atom": 8.8, "centre_eV": -1.54, "lower_mark_eV": -4.4, "upper_mark_eV": -0.1}, "C 2p": {"electrons_per_atom": 2.9, "centre_eV": -5.13, "lower_mark_eV": -9.4, "upper_mark_eV": -1.6}, "Cl 3p": {"electrons_per_atom": 5.5, "centre_eV": -1.76, "lower_mark_eV": -3.7, "upper_mark_eV": -0.3}}, "shares_within_0.3_eV_of_the_valence_band_top_percent": {"Pd 4d": 58, "Cl 3p": 27, "C 2p": 9, "N 2p": 2, "the rest": 5}, "shares_within_0.3_eV_of_the_conduction_band_bottom_percent": {"N 2p": 50, "C 2p": 43, "H 1s": 3, "the rest": 4}, "shares_of_the_highest_filled_state_percent": {"Pd 4d": 52, "Cl 3p": 43, "C 2p": 2, "the rest": 2}, "shares_of_the_lowest_empty_state_percent": {"N 2p": 50, "C 2p": 41, "H 1s": 3, "Pd 4d": 1, "the rest": 5}}, "structure": {"cell": {"a": 8.059, "b": 8.682, "c": 9.301, "alpha": 109.65, "beta": 115.56, "gamma": 89.36}, "sites": [["N", "2i", 0.2941, 0.2271, 0.3452], ["N", "2i", 0.3454, 0.1243, 0.5299], ["N", "2i", 0.3968, 0.2567, 0.5109], ["H", "2i", 0.0207, 0.3357, 0.4424], ["H", "2i", 0.0513, 0.7559, 0.0902], ["H", "2i", 0.1405, 0.5012, 0.9715], ["H", "2i", 0.1578, 0.9179, 0.6175], ["H", "2i", 0.1782, 0.549, 0.74], ["H", "2i", 0.1786, 0.3443, 0.1757], ["H", "2i", 0.3469, 0.4735, 0.3821], ["H", "2i", 0.3375, 0.161, 0.7615], ["H", "2i", 0.4007, 0.6673, 0.6762], ["H", "2i", 0.4288, 0.2057, 0.1159], ["H", "2i", 0.4563, -0.0021, 0.6982], ["H", "2i", 0.4392, 0.7932, 0.2236], ["H", "2i", 0.4755, 0.423, 0.1719], ["Pd", "1a", 0, 0, 0], ["C", "2i", 0.007, 0.3177, 0.5467], ["C", "2i", 0.0334, 0.7346, 0.1915], ["C", "2i", 0.0737, 0.4089, 0.8425], ["C", "2i", 0.0952, 0.4359, 0.7119], ["C", "2i", 0.098, 0.8278, 0.488], ["C", "2i", 0.1187, 0.8568, 0.3569], ["C", "2i", 0.1786, 0.0798, 0.254], ["C", "2i", 0.2125, 0.0118, 0.3792], ["C", "2i", 0.3152, 0.3533, 0.2798], ["C", "2i", 0.4299, 0.122, 0.7025], ["C", "2i", 0.4637, 0.3262, 0.2189], ["Cl", "2i", 0.2302, 0.8879, 0.9276]], "relaxed_in": "r²SCAN+rVV10", "starting_structure": "a measured one from the Crystallography Open Database"}, "ground_state": {"method": "r²SCAN+rVV10", "program": "our DFT code", "energy_above_hull_meV_per_atom": 235, "magnetic_order": "none"}, "notes_on_the_results": {"notes": ["What a shell has below the lowest energy that is counted, as in the 2s bands of N, O and F, is left out, so its count can be short. That limit may run through a band here, so the marks and centres of N 2p and H 1s may depend on it.", "The remaining notes are on the crystal's structure and ground state.", "Its volume ends 6% smaller than in the measured structure from which it began. The calculation leaves out thermal and zero-point expansion."]}, "run_times": {"this_property": ["Our DFT code, r²SCAN+rVV10 single point with density of states (57 atoms, 48 k-points, 392-point k-mesh for the density of states): 2.1 min on 16 vCPUs (AMD EPYC)."]}}